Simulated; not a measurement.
{"material": "amorphous Si₀.₉Mg₀.₁O₁.₉ on 4H-SiC", "family": "amorphous insulators on GaN and silicon carbide", "design": {"channel": "4H-SiC", "host": "Si", "guest": "Mg", "share": 0.1, "nitrogen": 0}, "what": "one periodic stack of amorphous Si₀.₉Mg₀.₁O₁.₉ and 4H-SiC(0001), with two interfaces", "formula": "Mg4C120H24O84Si154", "method": "Quenched from the melt with the learned potential PET-MAD, and partly relaxed in r²SCAN with the channel's inner planes held. The barriers use this stack's line-up, HSE06 edges for the channel, and dielectric-dependent PBE0 edges for the vibrating glass. The channel is two mirrored halves, whose backs are capped with hydrogen and face each other across a gap.", "check_against_measurements": {"summary": "Barriers for holes were compared with 18 photoemission values from three groups, mostly of simple oxides on GaN. A change of insulator within one group's values was 0.63 eV off, against 1.03 eV for predicting no change, but among the metal oxides alone it was hardly better than predicting no change. Barriers for electrons failed the same check (1.6 eV off, no better than no change), and oxynitrides, the interface's own dipole and the other properties are unchecked.", "properties": {"barrier for holes": {"bar": "missed, with an error in a change of 0.63 eV, where 0.5 was allowed and predicting no change gives 1.03", "least_change_taken_as_resolved": "0.65 eV"}}, "failed": {"barrier for electrons": "an error in a change of 1.63 eV, against a bar of 0.50 and 1.60 for predicting no change"}}, "known_limit": "Against 12 measured cases on GaN and SiC, ten of this method's conduction edges were within about 0.8 eV, as often high as low. MgO's was about 3 eV too low, and that of an oxide of Al and Ti 1.5 eV too high. So a change in the barrier for electrons between insulators was no better than predicting none.", "caveats": ["By our own rule, a cell is partly crystallised if its cations' strongest Bragg peak is over half a perfect crystal's. Glassy ones have 0.15 to 0.4 of it, and some lie between.", "The hybrid's gaps of these glasses can miss those of real films by about 2 eV either way. Silica's is 9.9 eV against a measured 8.9 (Afanas'ev and Stesmans, 2000), and MgO's barriers on GaN are 2.3 eV for holes and 0.1 for electrons, against a measured 1.2 and 2.8 (Supardan and colleagues, 2019)."], "against_photoemission": "This very pair wasn't compared. In the check's SiO₂ on 4H-SiC, the insulator's conduction edge over the channel's valence edge is 0.13 eV above one group's measured value, and the barrier for holes is 0.88 eV above one group's measured value. This design may miss by another amount.", "quench_ps": 13.8, "partly_crystallised": false, "strongest_bragg_peak_of_the_cations": 0.299, "barriers_ev": {"electrons": 2.56, "holes": 3.166}, "r2scan_gap_at_one_k_point_ev": 2.723, "largest_force_left_ev_angstrom": 0.094, "structure_from_learned_potential": {"lattice_angstrom": [[9.228, 5.328, 0.0], [-9.228, 5.328, 0.0], [0.0, 0.0, 47.077]], "sites_fractional": [["Si", 0.9939, 0.4938, 0.5845], ["Si", 0.1602, 0.8328, 0.5825], ["Si", 0.0003, 0.0131, 0.5836], ["Si", 0.1677, 0.3367, 0.5804], ["Si", 0.3331, 0.6704, 0.582], ["Si", 0.3311, 0.166, 0.581], ["Si", 0.4982, 0.4979, 0.5831], ["Si", 0.6611, 0.8353, 0.5812], ["Si", 0.4964, 0.9997, 0.5814], ["Si", 0.6628, 0.3371, 0.5813], ["Si", 0.8283, 0.6765, 0.5832], ["Si", 0.8274, 0.1694, 0.5817], ["C", 0.1612, 0.6641, 0.5705], ["C", 0.329, 0.9979, 0.5688], ["C", 0.1666, 0.1691, 0.568], ["C", 0.3349, 0.504, 0.5693], ["C", 0.4969, 0.8353, 0.5672], ["C", 0.4963, 0.3338, 0.568], ["C", 0.6609, 0.6672, 0.5689], ["C", 0.8302, 0.0024, 0.5694], ["C", 0.6615, 0.1691, 0.5685], ["C", 0.8328, 0.5064, 0.5704], ["C", 0.997, 0.8406, 0.57], ["C", 0.9974, 0.3332, 0.5684], ["Si", 0.1652, 0.6657, 0.5294], ["Si", 0.3325, 0.9993, 0.5286], ["Si", 0.1663, 0.1665, 0.5283], ["Si", 0.3343, 0.5011, 0.5288], ["Si", 0.4994, 0.8335, 0.528], ["Si", 0.4993, 0.3335, 0.5283], ["Si", 0.6654, 0.6663, 0.5287], ["Si", 0.8331, 0.0004, 0.5289], ["Si", 0.6656, 0.1669, 0.5285], ["Si", 0.8339, 0.5017, 0.5294], ["Si", 0.9993, 0.8349, 0.5292], ["Si", 0.9994, 0.3335, 0.5286], ["C", 0.1667, 0.5, 0.5154], ["C", 0.3333, 0.8333, 0.5154], ["C", 0.1667, 1.0, 0.5154], ["C", 0.3333, 0.3333, 0.5154], ["C", 0.5, 0.6667, 0.5154], ["C", 0.5, 0.1667, 0.5154], ["C", 0.6667, 0.5, 0.5154], ["C", 0.8333, 0.8333, 0.5154], ["C", 0.6667, 1.0, 0.5154], ["C", 0.8333, 0.3333, 0.5154], ["C", 0.0, 0.6667, 0.5154], ["C", 0.0, 0.1667, 0.5154], ["Si", 0.1667, 0.5, 0.4751], ["Si", 0.3333, 0.8333, 0.4751], ["Si", 0.1667, 1.0, 0.4751], ["Si", 0.3333, 0.3333, 0.4751], ["Si", 0.5, 0.6667, 0.4751], ["Si", 0.5, 0.1667, 0.4751], ["Si", 0.6667, 0.5, 0.4751], ["Si", 0.8333, 0.8333, 0.4751], ["Si", 0.6667, 1.0, 0.4751], ["Si", 0.8333, 0.3333, 0.4751], ["Si", 0.0, 0.6667, 0.4751], ["Si", 0.0, 0.1667, 0.4751], ["C", 0.1667, 0.6667, 0.4617], ["C", 0.3333, 0.0, 0.4617], ["C", 0.1667, 0.1667, 0.4617], ["C", 0.3333, 0.5, 0.4617], ["C", 0.5, 0.8333, 0.4617], ["C", 0.5, 0.3333, 0.4617], ["C", 0.6667, 0.6667, 0.4617], ["C", 0.8333, 0.0, 0.4617], ["C", 0.6667, 0.1667, 0.4617], ["C", 0.8333, 0.5, 0.4617], ["C", 0.0, 0.8333, 0.4617], ["C", 0.0, 0.3333, 0.4617], ["Si", 0.1667, 0.6667, 0.4216], ["Si", 0.3333, 0.0, 0.4216], ["Si", 0.1667, 0.1667, 0.4216], ["Si", 0.3333, 0.5, 0.4216], ["Si", 0.5, 0.8333, 0.4216], ["Si", 0.5, 0.3333, 0.4216], ["Si", 0.6667, 0.6667, 0.4216], ["Si", 0.8333, 0.0, 0.4216], ["Si", 0.6667, 0.1667, 0.4216], ["Si", 0.8333, 0.5, 0.4216], ["Si", 0.0, 0.8333, 0.4216], ["Si", 0.0, 0.3333, 0.4216], ["C", 1.0, 0.5, 0.4084], ["C", 0.1667, 0.8333, 0.4084], ["C", 0.0, 0.0, 0.4084], ["C", 0.1667, 0.3333, 0.4084], ["C", 0.3333, 0.6667, 0.4084], ["C", 0.3333, 0.1667, 0.4084], ["C", 0.5, 0.5, 0.4084], ["C", 0.6667, 0.8333, 0.4084], ["C", 0.5, 1.0, 0.4084], ["C", 0.6667, 0.3333, 0.4084], ["C", 0.8333, 0.6667, 0.4084], ["C", 0.8333, 0.1667, 0.4084], ["Si", 1.0, 0.5, 0.3682], ["Si", 0.1667, 0.8333, 0.3682], ["Si", 0.0, 0.0, 0.3682], ["Si", 0.1667, 0.3333, 0.3682], ["Si", 0.3333, 0.6667, 0.3682], ["Si", 0.3333, 0.1667, 0.3682], ["Si", 0.5, 0.5, 0.3682], ["Si", 0.6667, 0.8333, 0.3682], ["Si", 0.5, 1.0, 0.3682], ["Si", 0.6667, 0.3333, 0.3682], ["Si", 0.8333, 0.6667, 0.3682], ["Si", 0.8333, 0.1667, 0.3682], ["C", 0.1667, 0.6667, 0.3548], ["C", 0.3333, 0.0, 0.3548], ["C", 0.1667, 0.1667, 0.3548], ["C", 0.3333, 0.5, 0.3548], ["C", 0.5, 0.8333, 0.3548], ["C", 0.5, 0.3333, 0.3548], ["C", 0.6667, 0.6667, 0.3548], ["C", 0.8333, 0.0, 0.3548], ["C", 0.6667, 0.1667, 0.3548], ["C", 0.8333, 0.5, 0.3548], ["C", 0.0, 0.8333, 0.3548], ["C", 0.0, 0.3333, 0.3548], ["H", 0.1667, 0.6667, 0.3321], ["H", 0.3333, 0.0, 0.3321], ["H", 0.1667, 0.1667, 0.3321], ["H", 0.3333, 0.5, 0.3321], ["H", 0.5, 0.8333, 0.3321], ["H", 0.5, 0.3333, 0.3321], ["H", 0.6667, 0.6667, 0.3321], ["H", 0.8333, 0.0, 0.3321], ["H", 0.6667, 0.1667, 0.3321], ["H", 0.8333, 0.5, 0.3321], ["H", 0.0, 0.8333, 0.3321], ["H", 0.0, 0.3333, 0.3321], ["Si", 0.008, 0.5034, 0.9986], ["Si", 0.1727, 0.8382, 0.0009], ["Si", 0.0, 0.9959, 0.9992], ["Si", 0.1709, 0.3394, 0.0009], ["Si", 0.3346, 0.6676, 0.0021], ["Si", 0.3387, 0.1679, 0.0022], ["Si", 0.5022, 0.5052, 1.0], ["Si", 0.6662, 0.8357, 0.0026], ["Si", 0.5005, 0.0018, 0.0008], ["Si", 0.6702, 0.339, 0.9972], ["Si", 0.8371, 0.6709, 0.9998], ["Si", 0.8364, 0.1719, 0.9977], ["C", 0.1677, 0.6696, 0.0137], ["C", 0.336, 0.0019, 0.0153], ["C", 0.1671, 0.1675, 0.0117], ["C", 0.3351, 0.5017, 0.0148], ["C", 0.4992, 0.8354, 0.0145], ["C", 0.504, 0.3367, 0.0132], ["C", 0.6706, 0.6697, 0.0139], ["C", 0.8381, 0.005, 0.0125], ["C", 0.6698, 0.1702, 0.0117], ["C", 0.8387, 0.5029, 0.0113], ["C", 0.0038, 0.8353, 0.0135], ["C", 0.0017, 0.3352, 0.0129], ["Si", 0.1661, 0.6669, 0.0537], ["Si", 0.3339, 0.0001, 0.0545], ["Si", 0.1663, 0.1667, 0.0533], ["Si", 0.3336, 0.5001, 0.0541], ["Si", 0.4994, 0.8337, 0.0542], ["Si", 0.5013, 0.334, 0.0533], ["Si", 0.6674, 0.6668, 0.0537], ["Si", 0.8348, 0.0017, 0.0532], ["Si", 0.6675, 0.1678, 0.0527], ["Si", 0.8343, 0.5002, 0.0526], ["Si", 0.0004, 0.8336, 0.0536], ["Si", 0.9997, 0.3336, 0.0533], ["C", 0.1667, 0.5, 0.0667], ["C", 0.3333, 0.8333, 0.0667], ["C", 0.1667, 1.0, 0.0667], ["C", 0.3333, 0.3333, 0.0667], ["C", 0.5, 0.6667, 0.0667], ["C", 0.5, 0.1667, 0.0667], ["C", 0.6667, 0.5, 0.0667], ["C", 0.8333, 0.8333, 0.0667], ["C", 0.6667, 1.0, 0.0667], ["C", 0.8333, 0.3333, 0.0667], ["C", 0.0, 0.6667, 0.0667], ["C", 0.0, 0.1667, 0.0667], ["Si", 0.1667, 0.5, 0.107], ["Si", 0.3333, 0.8333, 0.107], ["Si", 0.1667, 1.0, 0.107], ["Si", 0.3333, 0.3333, 0.107], ["Si", 0.5, 0.6667, 0.107], ["Si", 0.5, 0.1667, 0.107], ["Si", 0.6667, 0.5, 0.107], ["Si", 0.8333, 0.8333, 0.107], ["Si", 0.6667, 1.0, 0.107], ["Si", 0.8333, 0.3333, 0.107], ["Si", 0.0, 0.6667, 0.107], ["Si", 0.0, 0.1667, 0.107], ["C", 0.1667, 0.6667, 0.1204], ["C", 0.3333, 0.0, 0.1204], ["C", 0.1667, 0.1667, 0.1204], ["C", 0.3333, 0.5, 0.1204], ["C", 0.5, 0.8333, 0.1204], ["C", 0.5, 0.3333, 0.1204], ["C", 0.6667, 0.6667, 0.1204], ["C", 0.8333, 0.0, 0.1204], ["C", 0.6667, 0.1667, 0.1204], ["C", 0.8333, 0.5, 0.1204], ["C", 0.0, 0.8333, 0.1204], ["C", 0.0, 0.3333, 0.1204], ["Si", 0.1667, 0.6667, 0.1605], ["Si", 0.3333, 0.0, 0.1605], ["Si", 0.1667, 0.1667, 0.1605], ["Si", 0.3333, 0.5, 0.1605], ["Si", 0.5, 0.8333, 0.1605], ["Si", 0.5, 0.3333, 0.1605], ["Si", 0.6667, 0.6667, 0.1605], ["Si", 0.8333, 0.0, 0.1605], ["Si", 0.6667, 0.1667, 0.1605], ["Si", 0.8333, 0.5, 0.1605], ["Si", 0.0, 0.8333, 0.1605], ["Si", 0.0, 0.3333, 0.1605], ["C", 1.0, 0.5, 0.1737], ["C", 0.1667, 0.8333, 0.1737], ["C", 0.0, 0.0, 0.1737], ["C", 0.1667, 0.3333, 0.1737], ["C", 0.3333, 0.6667, 0.1737], ["C", 0.3333, 0.1667, 0.1737], ["C", 0.5, 0.5, 0.1737], ["C", 0.6667, 0.8333, 0.1737], ["C", 0.5, 1.0, 0.1737], ["C", 0.6667, 0.3333, 0.1737], ["C", 0.8333, 0.6667, 0.1737], ["C", 0.8333, 0.1667, 0.1737], ["Si", 1.0, 0.5, 0.2139], ["Si", 0.1667, 0.8333, 0.2139], ["Si", 0.0, 0.0, 0.2139], ["Si", 0.1667, 0.3333, 0.2139], ["Si", 0.3333, 0.6667, 0.2139], ["Si", 0.3333, 0.1667, 0.2139], ["Si", 0.5, 0.5, 0.2139], ["Si", 0.6667, 0.8333, 0.2139], ["Si", 0.5, 1.0, 0.2139], ["Si", 0.6667, 0.3333, 0.2139], ["Si", 0.8333, 0.6667, 0.2139], ["Si", 0.8333, 0.1667, 0.2139], ["C", 0.1667, 0.6667, 0.2273], ["C", 0.3333, 0.0, 0.2273], ["C", 0.1667, 0.1667, 0.2273], ["C", 0.3333, 0.5, 0.2273], ["C", 0.5, 0.8333, 0.2273], ["C", 0.5, 0.3333, 0.2273], ["C", 0.6667, 0.6667, 0.2273], ["C", 0.8333, 0.0, 0.2273], ["C", 0.6667, 0.1667, 0.2273], ["C", 0.8333, 0.5, 0.2273], ["C", 0.0, 0.8333, 0.2273], ["C", 0.0, 0.3333, 0.2273], ["H", 0.1667, 0.6667, 0.2501], ["H", 0.3333, 0.0, 0.2501], ["H", 0.1667, 0.1667, 0.2501], ["H", 0.3333, 0.5, 0.2501], ["H", 0.5, 0.8333, 0.2501], ["H", 0.5, 0.3333, 0.2501], ["H", 0.6667, 0.6667, 0.2501], ["H", 0.8333, 0.0, 0.2501], ["H", 0.6667, 0.1667, 0.2501], ["H", 0.8333, 0.5, 0.2501], ["H", 0.0, 0.8333, 0.2501], ["H", 0.0, 0.3333, 0.2501], ["O", 0.7492, 0.422, 0.8184], ["O", 0.8524, 0.6928, 0.9653], ["O", 0.7081, 0.5407, 0.6587], ["O", 0.1093, 0.6986, 0.6654], ["Si", 0.5864, 0.4001, 0.8196], ["O", 0.5578, 0.8738, 0.8347], ["Si", 0.0577, 0.6607, 0.6978], ["Si", 0.7986, 0.7155, 0.6515], ["O", 0.8342, 0.9415, 0.8207], ["O", 0.0028, 0.8183, 0.917], ["O", 0.6844, 0.0035, 0.9245], ["O", 0.8166, 0.1802, 0.6158], ["O", 0.0474, 0.7474, 0.8668], ["O", 0.8206, 0.2379, 0.7979], ["Si", 0.3641, 0.0927, 0.8441], ["O", 0.236, 0.5206, 0.9181], ["Si", 0.0907, 0.2077, 0.6372], ["Si", 0.6053, 0.6068, 0.7687], ["O", 0.4842, 0.2831, 0.6601], ["O", 0.707, 0.7723, 0.6701], ["O", 0.3387, 0.1493, 0.9671], ["O", 0.6799, 0.7686, 0.7819], ["O", 0.9604, 0.8662, 0.7773], ["Si", 0.1286, 0.796, 0.8365], ["Si", 0.0147, 0.749, 0.7794], ["O", 0.4445, 0.5627, 0.7578], ["O", 0.8211, 0.2504, 0.9044], ["Si", 0.631, 0.604, 0.8721], ["Mg", 0.1453, 0.183, 0.94], ["O", 0.8833, 0.0578, 0.7708], ["O", 0.6979, 0.1185, 0.7488], ["O", 0.7234, 0.3937, 0.7254], ["O", 0.7911, 0.3226, 0.6626], ["Si", 0.8425, 0.1842, 0.7671], ["O", 0.9974, 0.2612, 0.655], ["O", 0.4776, 0.9999, 0.9661], ["Si", 0.5797, 0.0098, 0.7257], ["O", 0.374, 0.7203, 0.8762], ["O", 0.6415, 0.8392, 0.6158], ["Si", 0.3214, 0.1549, 0.6497], ["Si", 0.4056, 0.8336, 0.8503], ["O", 0.8432, 0.1896, 0.9628], ["O", 0.6816, 0.2028, 0.8509], ["O", 0.4399, 0.8866, 0.7451], ["O", 0.1952, 0.863, 0.9659], ["O", 0.1851, 0.8149, 0.7702], ["O", 0.651, 0.9189, 0.7107], ["Si", 0.2684, 0.7893, 0.7445], ["O", 0.4224, 0.99, 0.8581], ["O", 0.459, 0.6495, 0.7031], ["O", 0.6562, 0.8496, 0.9693], ["O", 0.0116, 0.0552, 0.618], ["Si", 0.9081, 0.8261, 0.9425], ["O", 0.2223, 0.4086, 0.7216], ["Mg", 0.504, 0.3692, 0.9442], ["O", 0.2038, 0.2003, 0.659], ["Si", 0.339, 0.0039, 0.9524], ["Si", 0.3966, 0.1933, 0.9033], ["O", 0.6883, 0.7693, 0.8631], ["O", 0.4859, 0.7412, 0.9253], ["O", 0.5087, 0.4816, 0.6182], ["Si", 0.1902, 0.5112, 0.9512], ["O", 0.6696, 0.3524, 0.963], ["O", 0.334, 0.1607, 0.6154], ["O", 0.9338, 0.3395, 0.8492], ["Si", 0.1215, 0.8402, 0.65], ["O", 0.768, 0.8106, 0.9263], ["O", 0.2398, 0.6129, 0.7445], ["O", 0.9779, 0.4612, 0.6189], ["O", 0.9454, 0.5486, 0.9105], ["O", 0.9796, 0.1407, 0.9202], ["O", 0.4989, 0.5107, 0.9665], ["O", 0.3219, 0.2678, 0.9208], ["O", 0.9199, 0.606, 0.7603], ["O", 0.9677, 0.8284, 0.6588], ["O", 0.8115, 0.7042, 0.6169], ["O", 0.1761, 0.3567, 0.9652], ["Si", 0.7183, 0.9104, 0.8457], ["O", 0.9794, 0.3261, 0.7518], ["Si", 0.8405, 0.9085, 0.7873], ["O", 0.3408, 0.1704, 0.8712], ["O", 0.2071, 0.9722, 0.8309], ["Si", 0.8007, 0.3085, 0.8265], ["Si", 0.8411, 0.1448, 0.9288], ["O", 0.3557, 0.6923, 0.6166], ["Si", 0.5865, 0.7953, 0.6866], ["O", 0.3175, 0.6497, 0.9678], ["Mg", 0.6529, 0.281, 0.6916], ["Si", 0.3633, 0.5641, 0.7299], ["Si", 0.8902, 0.3125, 0.6396], ["Si", 0.391, 0.6277, 0.9014], ["O", 0.4931, 0.9788, 0.6163], ["O", 0.5757, 0.4903, 0.846], ["O", 0.9107, 0.6586, 0.7065], ["Si", 0.806, 0.5578, 0.7327], ["O", 0.6564, 0.3465, 0.6158], ["O", 0.5015, 0.8345, 0.6628], ["O", 0.1921, 0.7888, 0.7154], ["O", 0.2597, 0.9913, 0.661], ["O", 0.7695, 0.6101, 0.8873], ["O", 0.0372, 0.5025, 0.7063], ["O", 0.6975, 0.6185, 0.7409], ["Mg", 0.7664, 0.3895, 0.9227], ["Si", 0.6445, 0.8467, 0.9356], ["O", 0.0402, 0.5017, 0.9638], ["O", 0.0002, 0.9784, 0.9632], ["Si", 0.4979, 0.838, 0.6289], ["O", 0.1462, 0.8282, 0.6168], ["O", 0.1797, 0.3379, 0.6146], ["Si", 0.0949, 0.4427, 0.7309], ["O", 0.5321, 0.0881, 0.704], ["O", 0.5663, 0.3016, 0.9096], ["O", 0.7961, 0.0501, 0.8669], ["O", 0.4837, 0.5518, 0.8913], ["O", 0.4633, 0.2267, 0.8219], ["Si", 0.5913, 0.4158, 0.6378], ["O", 0.345, 0.0322, 0.9191], ["Si", 0.8129, 0.2087, 0.8703], ["O", 0.0068, 0.7091, 0.8126], ["O", 0.2558, 0.7539, 0.8322], ["O", 0.577, 0.4797, 0.7909], ["Si", 0.9447, 0.6777, 0.8947]]}, "structure_after_r2scan": {"lattice_angstrom": [[9.228, 5.328, 0.0], [-9.228, 5.328, 0.0], [0.0, 0.0, 47.077]], "sites_fractional": [["Si", 0.9934, 0.4905, 0.5843], ["Si", 0.1598, 0.8296, 0.5824], ["Si", 0.9994, 0.0094, 0.5833], ["Si", 0.1673, 0.3333, 0.5805], ["Si", 0.3322, 0.667, 0.5818], ["Si", 0.3299, 0.1625, 0.5809], ["Si", 0.4982, 0.4946, 0.583], ["Si", 0.6608, 0.832, 0.5811], ["Si", 0.496, 0.9963, 0.5816], ["Si", 0.662, 0.3333, 0.5811], ["Si", 0.8282, 0.6725, 0.583], ["Si", 0.827, 0.1664, 0.5815], ["C", 0.1607, 0.6615, 0.5704], ["C", 0.3287, 0.9951, 0.569], ["C", 0.1661, 0.1665, 0.5679], ["C", 0.3343, 0.5009, 0.5694], ["C", 0.4965, 0.8324, 0.5672], ["C", 0.4956, 0.3304, 0.568], ["C", 0.661, 0.6645, 0.5689], ["C", 0.8295, 0.9995, 0.5693], ["C", 0.661, 0.166, 0.5685], ["C", 0.8322, 0.5031, 0.5704], ["C", 0.9969, 0.8376, 0.57], ["C", 0.9976, 0.3305, 0.5684], ["Si", 0.1651, 0.6651, 0.5294], ["Si", 0.3325, 0.9988, 0.5287], ["Si", 0.1663, 0.1661, 0.5283], ["Si", 0.3343, 0.5005, 0.5289], ["Si", 0.4993, 0.8331, 0.5281], ["Si", 0.499, 0.3329, 0.5284], ["Si", 0.6652, 0.6658, 0.5288], ["Si", 0.833, 0.9999, 0.5289], ["Si", 0.6653, 0.1663, 0.5285], ["Si", 0.8338, 0.5012, 0.5294], ["Si", 0.9993, 0.8346, 0.5293], ["Si", 0.9995, 0.333, 0.5286], ["C", 0.1667, 0.5, 0.5154], ["C", 0.3333, 0.8333, 0.5154], ["C", 0.1667, 1.0, 0.5154], ["C", 0.3333, 0.3333, 0.5154], ["C", 0.5, 0.6667, 0.5154], ["C", 0.5, 0.1667, 0.5154], ["C", 0.6667, 0.5, 0.5154], ["C", 0.8333, 0.8333, 0.5154], ["C", 0.6667, 1.0, 0.5154], ["C", 0.8333, 0.3333, 0.5154], ["C", 0.0, 0.6667, 0.5154], ["C", 0.0, 0.1667, 0.5154], ["Si", 0.1667, 0.5, 0.4751], ["Si", 0.3333, 0.8333, 0.4751], ["Si", 0.1667, 1.0, 0.4751], ["Si", 0.3333, 0.3333, 0.4751], ["Si", 0.5, 0.6667, 0.4751], ["Si", 0.5, 0.1667, 0.4751], ["Si", 0.6667, 0.5, 0.4751], ["Si", 0.8333, 0.8333, 0.4751], ["Si", 0.6667, 1.0, 0.4751], ["Si", 0.8333, 0.3333, 0.4751], ["Si", 0.0, 0.6667, 0.4751], ["Si", 0.0, 0.1667, 0.4751], ["C", 0.1667, 0.6667, 0.4617], ["C", 0.3333, 0.0, 0.4617], ["C", 0.1667, 0.1667, 0.4617], ["C", 0.3333, 0.5, 0.4617], ["C", 0.5, 0.8333, 0.4617], ["C", 0.5, 0.3333, 0.4617], ["C", 0.6667, 0.6667, 0.4617], ["C", 0.8333, 0.0, 0.4617], ["C", 0.6667, 0.1667, 0.4617], ["C", 0.8333, 0.5, 0.4617], ["C", 0.0, 0.8333, 0.4617], ["C", 0.0, 0.3333, 0.4617], ["Si", 0.1667, 0.6667, 0.4216], ["Si", 0.3333, 0.0, 0.4216], ["Si", 0.1667, 0.1667, 0.4216], ["Si", 0.3333, 0.5, 0.4216], ["Si", 0.5, 0.8333, 0.4216], ["Si", 0.5, 0.3333, 0.4216], ["Si", 0.6667, 0.6667, 0.4216], ["Si", 0.8333, 0.0, 0.4216], ["Si", 0.6667, 0.1667, 0.4216], ["Si", 0.8333, 0.5, 0.4216], ["Si", 0.0, 0.8333, 0.4216], ["Si", 0.0, 0.3333, 0.4216], ["C", 1.0, 0.5, 0.4084], ["C", 0.1667, 0.8333, 0.4084], ["C", 0.0, 0.0, 0.4084], ["C", 0.1667, 0.3333, 0.4084], ["C", 0.3333, 0.6667, 0.4084], ["C", 0.3333, 0.1667, 0.4084], ["C", 0.5, 0.5, 0.4084], ["C", 0.6667, 0.8333, 0.4084], ["C", 0.5, 1.0, 0.4084], ["C", 0.6667, 0.3333, 0.4084], ["C", 0.8333, 0.6667, 0.4084], ["C", 0.8333, 0.1667, 0.4084], ["Si", 1.0, 0.5, 0.3682], ["Si", 0.1667, 0.8333, 0.3682], ["Si", 0.0, 0.0, 0.3682], ["Si", 0.1667, 0.3333, 0.3682], ["Si", 0.3333, 0.6667, 0.3682], ["Si", 0.3333, 0.1667, 0.3682], ["Si", 0.5, 0.5, 0.3682], ["Si", 0.6667, 0.8333, 0.3682], ["Si", 0.5, 1.0, 0.3682], ["Si", 0.6667, 0.3333, 0.3682], ["Si", 0.8333, 0.6667, 0.3682], ["Si", 0.8333, 0.1667, 0.3682], ["C", 0.1667, 0.6667, 0.3548], ["C", 0.3333, 0.0, 0.3548], ["C", 0.1667, 0.1667, 0.3548], ["C", 0.3333, 0.5, 0.3548], ["C", 0.5, 0.8333, 0.3548], ["C", 0.5, 0.3333, 0.3548], ["C", 0.6667, 0.6667, 0.3548], ["C", 0.8333, 0.0, 0.3548], ["C", 0.6667, 0.1667, 0.3548], ["C", 0.8333, 0.5, 0.3548], ["C", 0.0, 0.8333, 0.3548], ["C", 0.0, 0.3333, 0.3548], ["H", 0.1667, 0.6667, 0.3321], ["H", 0.3333, 0.0, 0.3321], ["H", 0.1667, 0.1667, 0.3321], ["H", 0.3333, 0.5, 0.3321], ["H", 0.5, 0.8333, 0.3321], ["H", 0.5, 0.3333, 0.3321], ["H", 0.6667, 0.6667, 0.3321], ["H", 0.8333, 0.0, 0.3321], ["H", 0.6667, 0.1667, 0.3321], ["H", 0.8333, 0.5, 0.3321], ["H", 0.0, 0.8333, 0.3321], ["H", 0.0, 0.3333, 0.3321], ["Si", 0.0089, 0.5016, 0.9985], ["Si", 0.1727, 0.8364, 0.001], ["Si", 0.0003, 0.9942, 0.9993], ["Si", 0.1712, 0.3376, 0.001], ["Si", 0.3353, 0.6663, 0.0018], ["Si", 0.3387, 0.1663, 0.0021], ["Si", 0.5024, 0.5031, 0.9997], ["Si", 0.6667, 0.8338, 0.0024], ["Si", 0.5014, 0.0006, 0.0009], ["Si", 0.6707, 0.3377, 0.9972], ["Si", 0.8376, 0.6693, 0.9999], ["Si", 0.8364, 0.1698, 0.9978], ["C", 0.1687, 0.6686, 0.0136], ["C", 0.3365, 0.0008, 0.0153], ["C", 0.1676, 0.166, 0.0116], ["C", 0.3357, 0.5007, 0.0146], ["C", 0.5001, 0.8341, 0.0142], ["C", 0.5041, 0.3351, 0.0131], ["C", 0.6707, 0.6682, 0.0137], ["C", 0.838, 0.0032, 0.0123], ["C", 0.6704, 0.1691, 0.0117], ["C", 0.8393, 0.5016, 0.0113], ["C", 0.0042, 0.8339, 0.0136], ["C", 0.0019, 0.3332, 0.0129], ["Si", 0.1662, 0.6667, 0.0536], ["Si", 0.334, 0.9999, 0.0544], ["Si", 0.1662, 0.1664, 0.0532], ["Si", 0.3338, 0.5, 0.0539], ["Si", 0.4993, 0.8332, 0.054], ["Si", 0.5012, 0.3337, 0.0532], ["Si", 0.6672, 0.6663, 0.0535], ["Si", 0.8348, 0.0013, 0.0531], ["Si", 0.6675, 0.1675, 0.0526], ["Si", 0.8345, 0.5, 0.0525], ["Si", 0.0005, 0.8333, 0.0536], ["Si", 0.9997, 0.3333, 0.0531], ["C", 0.1667, 0.5, 0.0667], ["C", 0.3333, 0.8333, 0.0667], ["C", 0.1667, 1.0, 0.0667], ["C", 0.3333, 0.3333, 0.0667], ["C", 0.5, 0.6667, 0.0667], ["C", 0.5, 0.1667, 0.0667], ["C", 0.6667, 0.5, 0.0667], ["C", 0.8333, 0.8333, 0.0667], ["C", 0.6667, 1.0, 0.0667], ["C", 0.8333, 0.3333, 0.0667], ["C", 0.0, 0.6667, 0.0667], ["C", 0.0, 0.1667, 0.0667], ["Si", 0.1667, 0.5, 0.107], ["Si", 0.3333, 0.8333, 0.107], ["Si", 0.1667, 1.0, 0.107], ["Si", 0.3333, 0.3333, 0.107], ["Si", 0.5, 0.6667, 0.107], ["Si", 0.5, 0.1667, 0.107], ["Si", 0.6667, 0.5, 0.107], ["Si", 0.8333, 0.8333, 0.107], ["Si", 0.6667, 1.0, 0.107], ["Si", 0.8333, 0.3333, 0.107], ["Si", 0.0, 0.6667, 0.107], ["Si", 0.0, 0.1667, 0.107], ["C", 0.1667, 0.6667, 0.1204], ["C", 0.3333, 0.0, 0.1204], ["C", 0.1667, 0.1667, 0.1204], ["C", 0.3333, 0.5, 0.1204], ["C", 0.5, 0.8333, 0.1204], ["C", 0.5, 0.3333, 0.1204], ["C", 0.6667, 0.6667, 0.1204], ["C", 0.8333, 0.0, 0.1204], ["C", 0.6667, 0.1667, 0.1204], ["C", 0.8333, 0.5, 0.1204], ["C", 0.0, 0.8333, 0.1204], ["C", 0.0, 0.3333, 0.1204], ["Si", 0.1667, 0.6667, 0.1605], ["Si", 0.3333, 0.0, 0.1605], ["Si", 0.1667, 0.1667, 0.1605], ["Si", 0.3333, 0.5, 0.1605], ["Si", 0.5, 0.8333, 0.1605], ["Si", 0.5, 0.3333, 0.1605], ["Si", 0.6667, 0.6667, 0.1605], ["Si", 0.8333, 0.0, 0.1605], ["Si", 0.6667, 0.1667, 0.1605], ["Si", 0.8333, 0.5, 0.1605], ["Si", 0.0, 0.8333, 0.1605], ["Si", 0.0, 0.3333, 0.1605], ["C", 1.0, 0.5, 0.1737], ["C", 0.1667, 0.8333, 0.1737], ["C", 0.0, 0.0, 0.1737], ["C", 0.1667, 0.3333, 0.1737], ["C", 0.3333, 0.6667, 0.1737], ["C", 0.3333, 0.1667, 0.1737], ["C", 0.5, 0.5, 0.1737], ["C", 0.6667, 0.8333, 0.1737], ["C", 0.5, 1.0, 0.1737], ["C", 0.6667, 0.3333, 0.1737], ["C", 0.8333, 0.6667, 0.1737], ["C", 0.8333, 0.1667, 0.1737], ["Si", 1.0, 0.5, 0.2139], ["Si", 0.1667, 0.8333, 0.2139], ["Si", 0.0, 0.0, 0.2139], ["Si", 0.1667, 0.3333, 0.2139], ["Si", 0.3333, 0.6667, 0.2139], ["Si", 0.3333, 0.1667, 0.2139], ["Si", 0.5, 0.5, 0.2139], ["Si", 0.6667, 0.8333, 0.2139], ["Si", 0.5, 1.0, 0.2139], ["Si", 0.6667, 0.3333, 0.2139], ["Si", 0.8333, 0.6667, 0.2139], ["Si", 0.8333, 0.1667, 0.2139], ["C", 0.1667, 0.6667, 0.2273], ["C", 0.3333, 0.0, 0.2273], ["C", 0.1667, 0.1667, 0.2273], ["C", 0.3333, 0.5, 0.2273], ["C", 0.5, 0.8333, 0.2273], ["C", 0.5, 0.3333, 0.2273], ["C", 0.6667, 0.6667, 0.2273], ["C", 0.8333, 0.0, 0.2273], ["C", 0.6667, 0.1667, 0.2273], ["C", 0.8333, 0.5, 0.2273], ["C", 0.0, 0.8333, 0.2273], ["C", 0.0, 0.3333, 0.2273], ["H", 0.1667, 0.6667, 0.2501], ["H", 0.3333, 0.0, 0.2501], ["H", 0.1667, 0.1667, 0.2501], ["H", 0.3333, 0.5, 0.2501], ["H", 0.5, 0.8333, 0.2501], ["H", 0.5, 0.3333, 0.2501], ["H", 0.6667, 0.6667, 0.2501], ["H", 0.8333, 0.0, 0.2501], ["H", 0.6667, 0.1667, 0.2501], ["H", 0.8333, 0.5, 0.2501], ["H", 0.0, 0.8333, 0.2501], ["H", 0.0, 0.3333, 0.2501], ["O", 0.7567, 0.4057, 0.8182], ["O", 0.8539, 0.6893, 0.9653], ["O", 0.7066, 0.5308, 0.6587], ["O", 0.1145, 0.6889, 0.6652], ["Si", 0.5944, 0.3851, 0.8199], ["O", 0.5649, 0.8616, 0.8345], ["Si", 0.0635, 0.6441, 0.6974], ["Si", 0.7989, 0.7048, 0.6513], ["O", 0.8401, 0.9278, 0.8204], ["O", 0.0072, 0.8108, 0.9174], ["O", 0.6874, 0.9971, 0.9241], ["O", 0.8153, 0.1752, 0.6155], ["O", 0.0551, 0.7381, 0.8675], ["O", 0.8292, 0.2223, 0.7976], ["Si", 0.3708, 0.0791, 0.8442], ["O", 0.2408, 0.5132, 0.9182], ["Si", 0.0894, 0.2008, 0.6371], ["Si", 0.6108, 0.5897, 0.7688], ["O", 0.4812, 0.2739, 0.6598], ["O", 0.7086, 0.7639, 0.6695], ["O", 0.3382, 0.1459, 0.9668], ["O", 0.6857, 0.752, 0.7817], ["O", 0.9663, 0.8497, 0.7775], ["Si", 0.1353, 0.7834, 0.837], ["Si", 0.0205, 0.7324, 0.7799], ["O", 0.4506, 0.5463, 0.7575], ["O", 0.8226, 0.241, 0.9038], ["Si", 0.6371, 0.5897, 0.8724], ["Mg", 0.1505, 0.182, 0.9401], ["O", 0.8867, 0.0394, 0.77], ["O", 0.7008, 0.1018, 0.7492], ["O", 0.7318, 0.3753, 0.7261], ["O", 0.7911, 0.3165, 0.6625], ["Si", 0.8476, 0.1672, 0.7667], ["O", 0.9957, 0.2541, 0.6547], ["O", 0.4787, 0.9976, 0.9661], ["Si", 0.5821, 0.9942, 0.7261], ["O", 0.3805, 0.7063, 0.8757], ["O", 0.64, 0.833, 0.6158], ["Si", 0.3184, 0.1461, 0.6496], ["Si", 0.4127, 0.8207, 0.8502], ["O", 0.8432, 0.1849, 0.9626], ["O", 0.6874, 0.1841, 0.8501], ["O", 0.4442, 0.8675, 0.7452], ["O", 0.1951, 0.8601, 0.9659], ["O", 0.19, 0.7968, 0.7704], ["O", 0.654, 0.9059, 0.7104], ["Si", 0.2727, 0.7708, 0.7447], ["O", 0.4288, 0.9764, 0.8582], ["O", 0.4634, 0.6361, 0.7031], ["O", 0.6579, 0.8445, 0.9689], ["O", 0.0101, 0.0494, 0.6178], ["Si", 0.9131, 0.8225, 0.9427], ["O", 0.2295, 0.3927, 0.7211], ["Mg", 0.5071, 0.3663, 0.9435], ["O", 0.2005, 0.1909, 0.6591], ["Si", 0.3394, 0.0003, 0.9527], ["Si", 0.4001, 0.1851, 0.9031], ["O", 0.694, 0.7534, 0.8623], ["O", 0.4923, 0.7326, 0.9246], ["O", 0.509, 0.4757, 0.6182], ["Si", 0.1922, 0.5077, 0.9511], ["O", 0.6706, 0.35, 0.9628], ["O", 0.33, 0.1537, 0.6154], ["O", 0.9399, 0.323, 0.8491], ["Si", 0.1223, 0.8297, 0.6502], ["O", 0.7746, 0.8082, 0.9259], ["O", 0.2435, 0.5942, 0.7446], ["O", 0.9768, 0.4557, 0.6187], ["O", 0.9537, 0.5403, 0.911], ["O", 0.9837, 0.1383, 0.9203], ["O", 0.4985, 0.5054, 0.9661], ["O", 0.3245, 0.261, 0.9198], ["O", 0.9253, 0.5889, 0.761], ["O", 0.9677, 0.8141, 0.6594], ["O", 0.8127, 0.6965, 0.6169], ["O", 0.1774, 0.3535, 0.9651], ["Si", 0.725, 0.8963, 0.8456], ["O", 0.9841, 0.3079, 0.7508], ["Si", 0.8459, 0.8922, 0.7871], ["O", 0.3463, 0.1581, 0.8708], ["O", 0.2142, 0.9591, 0.8308], ["Si", 0.8076, 0.2915, 0.8262], ["Si", 0.8434, 0.1392, 0.9289], ["O", 0.354, 0.6872, 0.6165], ["Si", 0.5874, 0.7835, 0.6862], ["O", 0.3192, 0.6474, 0.9674], ["Mg", 0.6555, 0.2652, 0.6922], ["Si", 0.369, 0.5485, 0.7298], ["Si", 0.8897, 0.3068, 0.6393], ["Si", 0.3962, 0.6156, 0.9014], ["O", 0.4925, 0.9727, 0.6165], ["O", 0.5848, 0.4746, 0.8466], ["O", 0.9166, 0.6398, 0.707], ["Si", 0.813, 0.5395, 0.7334], ["O", 0.6544, 0.3386, 0.6157], ["O", 0.4996, 0.8216, 0.6629], ["O", 0.1975, 0.7698, 0.7154], ["O", 0.2589, 0.9828, 0.6609], ["O", 0.7758, 0.5989, 0.8882], ["O", 0.046, 0.4862, 0.7052], ["O", 0.7031, 0.5988, 0.7412], ["Mg", 0.7702, 0.3827, 0.923], ["Si", 0.6491, 0.8409, 0.9354], ["O", 0.0427, 0.4988, 0.9637], ["O", 0.0018, 0.9753, 0.9631], ["Si", 0.4967, 0.831, 0.6289], ["O", 0.1448, 0.8208, 0.6168], ["O", 0.1796, 0.3318, 0.6147], ["Si", 0.1006, 0.4249, 0.7301], ["O", 0.533, 0.0726, 0.7047], ["O", 0.5698, 0.2939, 0.9092], ["O", 0.803, 0.0349, 0.8671], ["O", 0.4899, 0.5396, 0.8915], ["O", 0.4714, 0.212, 0.822], ["Si", 0.5889, 0.407, 0.6377], ["O", 0.347, 0.0252, 0.9192], ["Si", 0.8183, 0.1934, 0.8702], ["O", 0.0134, 0.6948, 0.8132], ["O", 0.2623, 0.7411, 0.8322], ["O", 0.5826, 0.4642, 0.7914], ["Si", 0.9521, 0.6697, 0.8955]]}, "definitions": "The barrier for holes is the channel's valence edge less the insulator's, and that for electrons is the insulator's conduction edge less the channel's. By our own rule, the glass's valence edge passes over one filled level for every 20 anions, which in oxides usually puts it 0.2 to 0.7 eV under the highest, and with nitrogen can put it further. Its conduction edge passes over up to as many empty levels that are spread over fewer than ten atoms.", "run_times": ["r²SCAN and HSE06 on the channel's crystal (8 atoms): 8 s on 16 vCPUs (Intel Xeon).", "melt, quench and vibrations of the glass with PET-MAD, 6 runs (116 atoms): 1,085 to 1,237 s each on 4 vCPUs (Intel Xeon).", "r²SCAN relaxation of the glass in the DFT code, 6 runs (116 atoms): 180 to 485 s each on 16 vCPUs (AMD EPYC, Intel Xeon).", "levels of the glass in the DFT code, once with HSE06 and twice with dielectric-dependent PBE0, 6 runs (116 atoms): 208 to 313 s each on 16 vCPUs (AMD EPYC).", "melt and quench of the insulator on the channel with PET-MAD, 10 runs (290 atoms): 781 to 7,022 s each on 16 vCPUs (AMD EPYC, Intel Xeon).", "r²SCAN relaxation of the stack in the DFT code, 10 runs (386 atoms): 155 to 644 s each on 16 vCPUs (AMD EPYC, Intel Xeon)."]}